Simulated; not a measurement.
{"material": "amorphous SiO₂/largely crystalline HfO₂ with an oxide layer of Ge, at 3.6×10¹⁴ cations/cm²", "family": "thinner and thicker dipole layers between amorphous silica and largely crystalline hafnia", "design": {"dopant": "Ge", "codopant": null, "share": 50, "cations": 4}, "added_cations_1e14_per_cm2": {"Ge": 3.63}, "method": "Learned potentials made this structure. NEP89 quenched the two films, and PET-MAD relaxed them, and then, with every mass set to 25 u, melted the middle of the stack at 5000 K, held it at 3200 K for 4.5 ps, cooled it to 1400 K in 9 ps and then to 100 K, and relaxed it. r²SCAN at 500 eV (PAW, Γ point, dipole correction) then relaxed it for up to 12 steps, towards 0.12 eV/Å. Atoms tagged 0 stayed where the potentials put them, and those tagged 2 moved as one body. The undoped stacks' and crystalline oxides' values were calculated beforehand in the DFT code, with the same PAW files. A threshold shift is the vacuum step of a blank, which is the same stack with a layer of HfO₂, less this stack's. The blank's layer has as many cations as this one. What HSE06 adds to the blank is taken from a blank with eight. No cell was tested for whether bonds still join the silica to the hafnia.", "check_against_measurements": "At this dose the method failed its check. With La, Al and Y, mean shifts from the blank were 0.165 V off, where predicting no shift gives 0.166, though the three came out in the measured order. From the stack with no layer, which wasn't the check's zero, they were 0.05 V off. The measured values were interpolated or scaled from other doses, and the other elements and quantities are unchecked at this one. No measured shift was compared for Ge.", "limits": "There is no silicon channel, gate metal or fixed charge, and the layer was put at the interface by hand. The potentials have no explicit long-range electrostatics. PET-MAD's energies favour large dipoles more than r²SCAN's do, so it probably exaggerates differences between layers. The slab's free faces can set its gap. The melt's height is fixed by an assumed volume for each oxide, which the added thickness mostly repeats.", "note": "This is one small glass. Its step scatters from glass to glass by 0.6 to 1.2 V, depending on the layer, so only the mean of many is a prediction. A state's shares are as the DFT code divides it among the atoms, and another division would give other shares.", "zero_of_the_shifts": "The blank only adds HfO₂ to HfO₂, which should shift nothing, yet its vacuum step lies 0.21 ± 0.05 V from that of the stack with no layer, for an unknown cause. So the zero of these shifts is unsure by about that much, and those from the blank were mostly more negative than the measured ones.", "threshold_shift_of_all_cells_V": {"mean": 0.013, "standard_error": 0.075, "cells": 125, "mean_from_the_stack_with_no_layer": 0.232}, "r2SCAN": {"vacuum_step_hafnia_less_silica_eV": -1.865, "slab_gap_eV": 3.974, "highest_filled_state_shares": {"O": 0.95, "Si": 0.0, "Hf": 0.05, "Ge": 0.0}, "lowest_empty_state_shares": {"O": 0.43, "Si": 0.0, "Hf": 0.56, "Ge": 0.01}, "threshold_shift_V": 0.522, "largest_force_left_eV_per_angstrom": 0.098, "dopants": {"Ge": {"effective_coordination_number": 3.98, "oxygen_bond_angstrom": 1.748, "share_of_its_oxygens_on_Si": 0.21, "share_of_its_oxygens_on_Hf": 0.64}}, "Si_O_Si_bridges": 42, "oxygens_on_one_Si": 12, "O_O_bonds": 0}, "structure_from_the_learned_potentials": {"cell_angstrom": [10.5, 10.5, 28.0], "elements": "O O O O O Si Si O Si Si Si O Si Si O O O Si O Si Si O O Si Si Si O O O O O Si O O O O O O O O Si O O O Si O O O O O O O O Si O O O Si Si O Si Si Si O Si O Si O O O O O Hf O O O Hf O Hf O O O O O O O Hf O O O Hf Hf O O O O Hf O O O O O O Hf Hf O Hf O Hf O O Hf O O Hf Hf O O Hf O Hf O Hf O Hf O Hf O O Hf O Hf O O Hf O O O O O O O Hf Hf O O O O Ge O O Ge O Ge O Ge", "tags": "101011000000111100101101001100010011001110100001010111001011010010110110211222221212112212212221212111111112222111222112211211122212121221211211111111111111", "positions_angstrom": [[10.196, 7.841, 11.19], [6.463, 9.793, 5.354], [9.369, 6.505, 13.239], [7.145, 3.904, 5.735], [7.123, 4.178, 12.396], [9.279, 0.804, 9.065], [5.062, 9.721, 6.192], [4.737, 3.018, 6.278], [2.286, 0.317, 6.272], [1.471, 7.931, 7.541], [6.609, 5.971, 8.627], [3.157, 4.156, 8.008], [2.775, 6.023, 11.51], [0.162, 7.137, 12.565], [1.257, 8.24, 9.129], [3.57, 4.764, 12.19], [5.326, 6.929, 8.253], [5.747, 4.28, 6.47], [3.688, 7.326, 11.589], [3.699, 2.698, 7.468], [0.419, 8.972, 10.284], [5.502, 0.481, 10.482], [3.79, 0.089, 5.636], [3.072, 3.218, 11.905], [8.681, 3.822, 6.303], [6.807, 9.943, 8.621], [9.76, 9.95, 9.778], [5.601, 8.931, 12.309], [4.597, 8.189, 6.082], [6.177, 4.528, 8.021], [0.676, 4.201, 8.647], [5.27, 2.047, 10.142], [8.748, 3.639, 7.923], [8.982, 10.395, 5.415], [1.358, 6.095, 12.296], [6.74, 5.69, 10.211], [1.889, 9.407, 6.983], [8.011, 6.479, 7.907], [9.852, 2.11, 9.81], [6.585, 2.994, 10.172], [2.145, 4.325, 9.28], [4.516, 2.015, 8.687], [5.433, 6.476, 13.418], [9.978, 0.842, 7.631], [9.97, 1.032, 6.015], [5.452, 10.163, 7.731], [8.366, 7.775, 5.592], [2.18, 3.257, 10.527], [2.732, 6.909, 7.289], [3.678, 8.311, 13.974], [0.962, 0.732, 5.408], [2.085, 9.431, 18.761], [4.414, 2.464, 11.461], [4.643, 7.745, 12.845], [9.45, 2.54, 5.656], [2.49, 1.681, 7.145], [7.542, 0.163, 12.091], [7.912, 9.303, 5.933], [6.373, 9.872, 11.285], [6.828, 9.014, 9.964], [9.066, 6.73, 6.647], [7.353, 4.286, 10.817], [4.341, 6.862, 6.943], [4.889, 5.607, 6.038], [5.597, 6.208, 17.872], [9.337, 5.275, 5.965], [9.732, 3.616, 9.205], [10.262, 5.53, 15.968], [0.046, 7.358, 6.977], [2.484, 5.75, 9.946], [8.939, 4.386, 10.394], [7.828, 9.237, 7.567], [9.626, 9.448, 21.106], [9.408, 5.625, 18.822], [1.254, 2.083, 18.639], [0.239, 0.698, 20.826], [6.958, 7.698, 22.197], [5.806, 2.448, 22.636], [4.367, 2.446, 21.116], [2.998, 9.44, 22.579], [1.652, 0.264, 16.378], [0.554, 5.949, 22.642], [9.955, 0.235, 13.4], [5.807, 5.952, 22.636], [2.7, 7.655, 16.641], [0.271, 7.551, 17.983], [6.959, 4.199, 22.202], [2.997, 5.943, 22.59], [7.451, 9.518, 14.686], [0.24, 4.196, 20.829], [9.624, 2.448, 21.109], [8.543, 7.873, 18.467], [2.961, 0.697, 20.631], [5.487, 4.196, 20.82], [2.998, 2.439, 22.595], [9.393, 0.804, 16.998], [9.625, 5.948, 21.105], [5.359, 3.191, 15.111], [0.555, 2.446, 22.646], [9.157, 2.482, 19.081], [6.555, 0.901, 16.88], [4.213, 2.547, 18.908], [4.247, 6.297, 18.84], [5.318, 2.588, 17.02], [2.026, 1.935, 15.087], [9.589, 9.653, 18.994], [5.987, 4.643, 13.906], [5.488, 7.694, 20.811], [4.37, 5.944, 21.116], [2.964, 7.684, 20.63], [8.246, 2.452, 22.574], [2.358, 7.512, 18.512], [3.134, 2.831, 16.578], [8.366, 7.842, 16.503], [1.707, 7.694, 22.215], [1.705, 4.193, 22.222], [8.214, 4.198, 20.617], [5.606, 7.415, 16.8], [8.779, 6.5, 15.095], [8.214, 0.702, 20.617], [6.955, 0.699, 22.199], [0.267, 2.639, 15.362], [6.378, 9.311, 16.392], [8.246, 9.449, 22.567], [2.55, 3.44, 18.49], [7.322, 5.322, 15.11], [2.918, 9.22, 15.494], [2.962, 4.186, 20.638], [0.556, 9.446, 22.643], [4.371, 9.445, 21.108], [8.134, 1.788, 14.512], [1.707, 0.694, 22.217], [4.544, 10.015, 16.102], [0.242, 7.699, 20.821], [7.789, 4.114, 18.538], [5.807, 9.448, 22.629], [8.246, 5.952, 22.569], [1.376, 9.835, 11.309], [8.217, 7.696, 20.614], [6.666, 2.488, 18.729], [8.4, 3.482, 16.746], [5.485, 0.698, 20.814], [0.749, 0.257, 18.175], [7.917, 0.89, 18.5], [2.187, 0.131, 13.968], [7.658, 0.811, 8.951], [5.772, 4.589, 17.486], [7.137, 9.354, 18.328], [9.163, 2.189, 15.877], [2.421, 2.696, 13.267], [1.725, 5.341, 18.195], [0.931, 9.927, 12.996], [0.735, 8.282, 13.62], [0.169, 5.835, 17.595], [7.048, 6.28, 18.661], [8.218, 0.227, 13.7]]}, "structure_after_r2SCAN": {"cell_angstrom": [10.5, 10.5, 28.0], "elements": "O O O O O Si Si O Si Si Si O Si Si O O O Si O Si Si O O Si Si Si O O O O O Si O O O O O O O O Si O O O Si O O O O O O O O Si O O O Si Si O Si Si Si O Si O Si O O O O O Hf O O O Hf O Hf O O O O O O O Hf O O O Hf Hf O O O O Hf O O O O O O Hf Hf O Hf O Hf O O Hf O O Hf Hf O O Hf O Hf O Hf O Hf O Hf O O Hf O Hf O O Hf O O O O O O O Hf Hf O O O O Ge O O Ge O Ge O Ge", "tags": "101011000000111100101101001100010011001110100001010111001011010010110110211222221212112212212221212111111112222111222112211211122212121221211211111111111111", "positions_angstrom": [[10.284, 7.884, 11.204], [6.463, 9.793, 5.354], [9.437, 6.601, 13.251], [7.145, 3.904, 5.735], [7.104, 4.249, 12.392], [9.274, 0.808, 9.061], [5.062, 9.721, 6.192], [4.737, 3.018, 6.278], [2.286, 0.317, 6.272], [1.471, 7.931, 7.541], [6.609, 5.971, 8.627], [3.157, 4.156, 8.008], [2.822, 6.1, 11.484], [0.248, 7.217, 12.594], [1.275, 8.273, 9.124], [3.666, 4.836, 12.103], [5.326, 6.929, 8.253], [5.747, 4.28, 6.47], [3.696, 7.432, 11.569], [3.699, 2.698, 7.468], [0.446, 9.022, 10.271], [5.504, 0.496, 10.478], [3.79, 0.089, 5.636], [3.108, 3.299, 11.879], [8.681, 3.822, 6.303], [6.807, 9.943, 8.621], [9.745, 9.952, 9.773], [5.668, 8.979, 12.328], [4.597, 8.189, 6.082], [6.177, 4.528, 8.021], [0.676, 4.201, 8.647], [5.271, 2.059, 10.139], [8.748, 3.639, 7.923], [8.982, 10.395, 5.415], [1.449, 6.172, 12.348], [6.741, 5.704, 10.207], [1.889, 9.407, 6.983], [8.011, 6.479, 7.907], [9.851, 2.114, 9.808], [6.584, 3.008, 10.184], [2.144, 4.365, 9.27], [4.516, 2.015, 8.687], [5.34, 6.581, 13.467], [9.978, 0.842, 7.631], [9.97, 1.032, 6.015], [5.452, 10.163, 7.731], [8.366, 7.775, 5.592], [2.188, 3.318, 10.528], [2.732, 6.909, 7.289], [3.677, 8.535, 13.935], [0.962, 0.732, 5.408], [2.079, 9.627, 18.698], [4.405, 2.465, 11.457], [4.621, 7.867, 12.846], [9.45, 2.54, 5.656], [2.49, 1.681, 7.145], [7.579, 0.238, 12.038], [7.912, 9.303, 5.933], [6.404, 9.912, 11.276], [6.84, 9.029, 9.968], [9.066, 6.73, 6.647], [7.353, 4.305, 10.816], [4.341, 6.862, 6.943], [4.889, 5.607, 6.038], [5.583, 6.394, 17.809], [9.337, 5.275, 5.965], [9.73, 3.62, 9.205], [10.214, 5.684, 15.968], [0.046, 7.358, 6.977], [2.471, 5.801, 9.932], [8.938, 4.389, 10.396], [7.828, 9.237, 7.567], [9.616, 9.649, 21.057], [9.399, 5.822, 18.799], [1.245, 2.298, 18.611], [0.229, 0.899, 20.778], [6.948, 7.899, 22.148], [5.796, 2.649, 22.587], [4.357, 2.647, 21.068], [2.988, 9.64, 22.53], [1.652, 0.47, 16.35], [0.544, 6.149, 22.593], [9.964, 0.333, 13.405], [5.797, 6.152, 22.587], [2.685, 7.83, 16.59], [0.263, 7.746, 17.949], [6.948, 4.4, 22.153], [2.987, 6.144, 22.541], [7.443, 9.689, 14.659], [0.23, 4.397, 20.781], [9.614, 2.649, 21.06], [8.533, 8.071, 18.413], [2.951, 0.897, 20.582], [5.477, 4.397, 20.771], [2.988, 2.64, 22.546], [9.384, 0.995, 16.942], [9.615, 6.149, 21.056], [5.317, 3.313, 15.066], [0.545, 2.646, 22.597], [9.151, 2.679, 19.022], [6.549, 1.085, 16.842], [4.196, 2.74, 18.874], [4.247, 6.503, 18.795], [5.296, 2.763, 16.985], [2.009, 2.121, 15.057], [9.586, 9.854, 18.946], [5.952, 4.753, 13.871], [5.478, 7.895, 20.762], [4.359, 6.145, 21.067], [2.954, 7.885, 20.582], [8.235, 2.653, 22.525], [2.356, 7.708, 18.459], [3.116, 3.032, 16.544], [8.353, 8.001, 16.46], [1.696, 7.894, 22.166], [1.695, 4.394, 22.173], [8.204, 4.399, 20.568], [5.59, 7.61, 16.749], [8.748, 6.641, 15.063], [8.204, 0.903, 20.568], [6.945, 0.9, 22.151], [0.251, 2.828, 15.312], [6.353, 9.509, 16.352], [8.236, 9.65, 22.518], [2.547, 3.642, 18.434], [7.299, 5.459, 15.052], [2.903, 9.414, 15.472], [2.952, 4.387, 20.589], [0.546, 9.647, 22.594], [4.361, 9.645, 21.059], [8.133, 1.946, 14.434], [1.697, 0.895, 22.169], [4.515, 10.223, 16.095], [0.232, 7.9, 20.772], [7.774, 4.303, 18.489], [5.797, 9.649, 22.58], [8.236, 6.153, 22.52], [1.379, 9.94, 11.276], [8.206, 7.897, 20.565], [6.653, 2.686, 18.696], [8.34, 3.631, 16.689], [5.475, 0.899, 20.766], [0.741, 0.467, 18.143], [7.907, 1.092, 18.451], [2.164, 0.306, 13.936], [7.652, 0.819, 8.939], [5.73, 4.777, 17.423], [7.132, 9.545, 18.276], [9.145, 2.367, 15.81], [2.436, 2.862, 13.256], [1.712, 5.544, 18.175], [0.942, 10.049, 12.962], [0.79, 8.407, 13.613], [0.154, 6.032, 17.574], [7.036, 6.459, 18.595], [8.225, 0.37, 13.654]]}, "run_times": ["melt and quench of 2 cells with the learned potential PET-MAD, 64 runs (156 atoms): 2,518 to 5,607 s each on 4 vCPUs (AMD EPYC, Intel Xeon).", "r²SCAN relaxation, 128 runs (156 atoms): 89 to 1,239 s each on 16 vCPUs (AMD EPYC, Intel Xeon).", "HSE06 single point, 3 runs (156 atoms): 444 to 1,556 s each on 16 vCPUs (AMD EPYC, Intel Xeon)."]}